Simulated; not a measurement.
{"formula": "Ag2PdIrF8", "space_group": "P-1", "property": "lattice thermal conductivity", "of": {"temperature_K": 600}, "method": {"name": "the phonons' Boltzmann equation with three-phonon, four-phonon and isotope scattering but none by spins, and wave-like tunnelling between branches, on forces from r²SCAN", "program": "The DFT code, phono3py 4.13 and FourPhonon 1.3, with our own scripts for the force constants", "known_error": "In our tests near 300 K, some in PBEsol, crystals that were too anharmonic for this method or had imaginary modes came out at 0.3 to 4 times the measured value."}, "notes": ["The crystal is taken as perfectly ordered, and any mixing of its elements on one kind of site, as in a solid solution, would usually lower the conductivity, and greatly if their masses differ widely.", "The forces are those of the antiferromagnetic state that was calculated, at 0 K. Heat that the spins carry is left out, and so is their scattering of phonons. That scattering would lower the lattice's part, above all where the spins are disordered. In our test at 300 K, MnF₂, MnO and MnTe, and NiO and Fe₂O₃ with a U, came out at 0.7 to 1.4 times their measured conductivities, but Cr₂O₃ at 3.4 times.", "An element's sites are numbered in the order in which the structure lists them.", "Wavevectors q are in the reciprocal axes of the conventional cell.", "The values leave out spin–orbit coupling.", "The remaining notes are on the crystal's structure and ground state.", "The magnetic orders were compared without spin–orbit coupling, which is strong on Ir, and can change which is lowest.", "r²SCAN can choose the wrong magnetic order, or give one to a crystal that really has none."], "caution": "Some of these results are doubtful; see the notes after them.", "structure": {"cell": {"a": 4.808, "b": 5.207, "c": 7.083, "alpha": 86.31, "beta": 89.76, "gamma": 86.41}, "sites": [["Ag", "2i", 0.4461, 0.5127, 0.7468], ["Pd", "1a", 0, 0, 0], ["Ir", "1b", 0, 0, 0.5], ["F", "2i", 0.1346, 0.1339, 0.7393], ["F", "2i", 0.1124, 0.291, 0.3424], ["F", "2i", 0.3071, 0.7342, 1.0094], ["F", "2i", 0.3451, 0.7976, 0.4657]], "relaxed_in": "r²SCAN", "starting_structure": "a calculated one from the Alexandria database"}, "values": {"conductivity_W_per_m_K": null}, "ground_state": {"method": "r²SCAN", "program": "dft", "energy_above_hull_meV_per_atom": 25, "magnetic_order": "antiferromagnetic", "kind_of_order_is_decided_in_this_method": false}, "notes_on_the_results": {"notes": ["Those differ slightly, which adds to the error of any difference between the runs, and can by itself fail a check.", "The conductivity isn't settled, since at 600 K the calculated widths of its phonons are on average 42.8% of their frequencies, counting none as over 100%, and we trust this perturbation theory only up to 8%. Without four-phonon scattering, whose calculated rates are unsure once they are so high, the mean width would be 16.8%. The fitted force constants give no imaginary phonon.", "The solution itself came to 0.65 W/(m K), as a mean over directions. That and the figures below may be far off, and count as no values. In our tests, crystals that were too anharmonic mostly came out at 0.4 to 0.9 times their measured conductivities, but CuI at 4 times. The force constants were fitted to the forces in 70 randomly displaced supercells, with Born charges found by perturbation theory with PBEsol+U, on the crystal as relaxed in that, with a U of 2.5 eV on Ir.", "By direction, the solution came to 0.58 W/(m K) along a, 0.58 along b and 0.74 along c, and its principal values are 0.36, 0.75 and 0.83. The lowest lies 44° from b.", "The heat capacity is 2.70 MJ/(m³ K). In displacements as large as classical thermal motion's, the cubic forces are 28% of the harmonic ones. The strongest bonds set that figure, which says little of a loosely held atom. Over all the modes, most of which carry little heat, the phonons' widths are on average 42.8% of their frequencies, and would be 16.8% without four-phonon scattering. Four-phonon collisions make 48% of the scattering of those that carry the heat.", "Half of the heat is carried by phonons below 123 cm⁻¹, and nine tenths below 405, in a spectrum that reaches 590 and whose widest gap runs from 426 to 465. Half is carried by free paths of over 0.32 nm, in modes that hold 3.7% of the heat capacity. Half is carried by phonons that are faster than 1.7 km/s, and half by those that live longer than 0.14 ps. These medians follow whichever modes still carry the heat, so more scattering can raise them. Those figures are of the mean over directions. In the worst one, half of the heat is carried by modes that hold 0.44% of the heat capacity, and the carriers' velocities have a median component that way of 1.1 km/s, and their lifetimes a median of 0.39 ps. In the best, those are 1.9%, 1.1 km/s and 0.16 ps.", "By frequency, in steps of 100 cm⁻¹ from zero, the shares of the heat are 47, 13, 8, 21, 6 and 5%. By branch, counted from the lowest at each wavevector, the first 6 carry 14, 16, 7, 1, 1 and 1%, and the other 30 together 60%.", "These are the 8 modes with the largest shares of the heat on this mesh of 693 wavevectors, each with its number of equivalent wavevectors, its frequency, speed and lifetime, and their joint share: branch 2 at q = (1/11, 1/9, 0), ×2, 8 cm⁻¹, 2.2 km/s, 5.2 ps, 2.4%; branch 1 at q = (0, 0, 1/7), ×2, 4 cm⁻¹, 1.7 km/s, 7.8 ps, 2.2%; branch 2 at q = (0, 1/9, 0), ×2, 12 cm⁻¹, 2.3 km/s, 2.4 ps, 1.3%; branch 3 at q = (0, 0, 1/7), ×2, 25 cm⁻¹, 3.6 km/s, 0.91 ps, 1.2%; branch 1 at q = (0, 1/9, 0), ×2, 8 cm⁻¹, 1.7 km/s, 3.5 ps, 1.1%; branch 2 at q = (1/11, 0, 0), ×2, 13 cm⁻¹, 2.2 km/s, 2.3 ps, 1.1%; branch 1 at q = (1/11, 0, 0), ×2, 6 cm⁻¹, 1.8 km/s, 3.4 ps, 1.0%; branch 2 at q = (0, 0, 1/7), ×2, 12 cm⁻¹, 1.8 km/s, 2.7 ps, 0.9%. The modes nearest Γ also stand for the longer waves that the mesh misses, so their shares, and those of the lowest frequencies, depend on the mesh. The four-phonon rates are sampled at random, so the lifetime and share of a mode that is scattered mostly that way can be far off.", "It would be 38% higher without four-phonon scattering, the same with one isotope of each element, and 1% lower by relaxation times, which treat every collision as resisting the flow. Tunnelling between modes gives 80% of it, or 0.52 W/(m K), which is left out of the shares of the heat above. In grains of 100 nm, whose walls scatter every phonon, it is 0.65 W/(m K), or 100% as much. That includes 0.52 W/(m K) of tunnelling, which was calculated again with the walls' scattering added to the modes' widths. Of the heat in those grains, tunnelling aside, half is carried below 130 cm⁻¹ and nine tenths below 405, and the lowest three branches carry 36%. With tunnelling, the conductivity within such a grain is 0.58 W/(m K) along a, 0.58 along b and 0.73 along c. Tunnelling isn't calculated again for the mean values without four-phonon scattering and with one isotope of each element, but is held at 0.52 W/(m K).", "By the fitted force constants, the lowest optical mode at Γ is 42 cm⁻¹, with 54% of its kinetic energy on F (27% on F3 and 16% on F1) and 46% on Ag; and the lowest mode of the waves that double the cell, at q = (1/2, 1/2, 0), is 23 cm⁻¹, moving the atoms mostly along c, with 41% of its kinetic energy on Ag, 24% on Ir, 20% on F and 16% on Pd. Under 40 cm⁻¹ the fit can be off by tens of cm⁻¹, and can hide a weak instability. A mode can be low because its atoms are heavy, so these shares needn't show which atom is held most loosely.", "At 600 K its phonons are strongly damped. Heat then also shifts their frequencies, which is left out, and can change the value by a third or more.", "In its harmonic spectrum, by frozen waves, a mode at Γ or on the zone's boundary is too soft, beside the calculation's noise, to be sure of its frequency or that it's real.", "The remaining notes are on the crystal's structure and ground state.", "The magnetic order is undecided, since the lowest states are too close to rank with confidence.", "The gap depends on the order: in r²SCAN and on the same k-points, another state, with a net moment of 1.0 μB per formula unit, has a gap that is 0.13 eV narrower.", "Without a U, the gap in r²SCAN of a compound with moments on an open d shell can be several times too narrow."]}, "run_times": {"this_property": ["Drawing of randomly displaced supercells: 3 s on 4 vCPUs (AMD EPYC).", "r²SCAN single point, 74 runs (spin-polarised): from 79 s (72 atoms, 18 k-points) to 24 min (120 atoms, 40 k-points) on 16 vCPUs, summing to 8.1 h.", "PBEsol+U single point, 6 runs (24 atoms, spin-polarised): from 14 s (36 k-points) to 2.0 min (144 k-points) on 16 vCPUs (Intel Xeon), summing to 4.4 min.", "PBEsol+U single point, 4 runs (24 atoms, 18 k-points, spin-polarised, light settings): 24 to 31 s each on 4 vCPUs (Intel Xeon), summing to 1.9 min.", "PBEsol+U search for the lowest filling of the orbitals, 2 runs (24 atoms, spin-polarised, light settings): 37 s (12 k-points) and 2.1 min (8 k-points) on 4 vCPUs (Intel Xeon).", "PBEsol+U single point (24 atoms, 36 k-points, spin-polarised): 19 s on 16 vCPUs (Intel Xeon).", "PBEsol+U single point (24 atoms, 18 k-points, spin-polarised, light settings): 63 s on 4 vCPUs (Intel Xeon).", "PBEsol+U relaxation, 2 runs (24 atoms, spin-polarised): 63 s (75 k-points, 2 steps) and 2.8 min (64 k-points, 25 steps) on 16 vCPUs (Intel Xeon).", "PBEsol+U single point with band energies, 2 runs (24 atoms, 120 k-points, spin-polarised): 37 s (bands at 61 k-points) and 71 s (bands at 203 k-points) on 16 vCPUs.", "PBEsol+U DFPT permittivity and Born charges with their ground state (24 atoms, 120 k-points, further k-points of its own for the field's response, spin-polarised): 15 min on 16 vCPUs (Intel Xeon).", "phono3py and FourPhonon, phonon Boltzmann transport with three-phonon scattering and randomly sampled four-phonon processes, after a fit of force constants to given forces (12 atoms, 693 three-phonon q-points): 9.1 min on 16 vCPUs (AMD EPYC).", "Together these used 140 vCPU-hours."]}}